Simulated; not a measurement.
{"formula": "Na3LiMn2O6", "space_group": "C2/m", "property": "refractive index and optical absorption", "method": {"name": "r²SCAN+U by independent particles, moved to HSE06's gap, without excitons, local fields, phonons or spin–orbit coupling", "program": "dft", "known_error": "We have no test on magnets, and in our tests on 54 other crystals with direct gaps over 1.2 eV, it missed the refractive index measured below the gap by 3% on average."}, "notes": ["In a magnet one shift for all transitions is crude, and those within an ion's own shell, which colour many such crystals, are missing.", "The onsets share the error of HSE06's gap. In our tests on 44 magnetic insulators of 3d metals, HSE06 missed the measured gap, mostly an edge of absorption, by 0.7 eV on average, and was usually too wide.", "Coordinates of k are in the reciprocal axes of the conventional cell.", "The remaining notes are on the crystal's structure and ground state.", "In our tests on oxides, the gap in r²SCAN with a U missed measured ones by 0.5 eV on average, and was about as often too wide as too narrow.", "r²SCAN+U can choose the wrong magnetic order, or give one to a crystal that really has none."], "caution": "The crystal's structure or ground state is in some doubt; see the notes after the results.", "values": {"refractive_index_at_long_wavelengths": 2.11, "electronic_permittivity": 4.45, "refractive_index_at_589_nm": 2.2, "refractive_index_at_589_nm_by_polarisation": {"perpendicular to the ab plane": 2.05, "along b": 2.27, "along a": 2.28}, "birefringence_at_long_wavelengths": 0.19, "birefringence_at_589_nm": 0.226, "abbe_number": 16, "onset_of_direct_absorption_at_1_per_μm_eV": 3.87, "onset_above_band_gap_eV": 0.21, "onset_of_direct_absorption_at_10_per_μm_eV": 3.91, "direct_absorption_at_589_nm_per_μm": 0, "efficiency_of_an_ideal_solar_cell_0.5_μm_thick_by_direct_absorption_percent": 0.1}, "structure": {"cell": {"a": 5.06, "b": 8.767, "c": 5.524, "beta": 107.86}, "sites": [["Na", "2a", 0, 0, 0], ["Na", "4g", 0, 0.3418, 0], ["Li", "2d", 0, 0.5, 0.5], ["Mn", "4h", 0, 0.1671, 0.5], ["O", "4i", 0.2075, 0, 0.6962], ["O", "8j", 0.2458, 0.3202, 0.6974]], "relaxed_in": "r²SCAN+U (U = 1.7 eV on Mn)", "starting_structure": "a calculated one from the Alexandria database"}, "ground_state": {"method": "r²SCAN+U", "program": "dft", "energy_above_hull_meV_per_atom": 0, "magnetic_order": "ferromagnetic", "kind_of_order_is_decided_in_this_method": false}, "notes_on_the_results": {"notes": ["Every transition is moved up by 1.25 eV, which makes the least direct gap 3.87 eV, as in HSE06. The band gap in HSE06 is 3.66 eV, and without phonons nothing is absorbed between the two.", "The transition across r²SCAN+U's least direct gap, at a point near k = (0.6, 0.01, −0.54), is weak: its Kane energy 2|p|²/m is 0.21 eV, as a mean over polarisations. The first transition at that point whose mean Kane energy is 1 eV or more lies 1.48 eV higher. But absorption is strong just above that gap, so the transition across the least direct gap doesn't describe the edge.", "The polarisations' onsets lie close together: their spread, from where one reaches 1 per μm to where all do, is 0.01 eV.", "Up to 11 eV, the mean ε₂, smoothed by 0.1 eV, has peaks of 8.2 at 5.7 eV, 5.5 at 6.8 eV and 3.7 at 7.6 eV.", "The remaining notes are on the crystal's structure and ground state.", "The magnetic order is undecided, since the lowest states are too close to rank with confidence.", "The gap depends on the order: in r²SCAN+U and on the same k-points, another state, with opposed spins and no net moment, has a gap that is 0.18 eV wider."]}, "run_times": {"this_property": ["HSE06 single point with band energies (12 atoms, 4×4×4 k-mesh, bands at 5 k-points, spin-polarised): 28 s on 16 vCPUs (Intel Xeon).", "r²SCAN+U single point with independent-particle optics (12 atoms, 384 k-points, 91 bands, k·p interpolation between the k-points, spin-polarised): 52 s on 16 vCPUs (Intel Xeon).", "r²SCAN+U single point with independent-particle optics (12 atoms, 384 k-points, 1 k-point for the optics, 28 empty bands, spin-polarised): 20 s on 16 vCPUs (AMD EPYC).", "Together these used 27 vCPU-minutes."]}}